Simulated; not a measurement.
{"formula": "Cu3VTe4", "space_group": "P-43m", "property": "dielectric response", "method": {"name": "r²SCAN perturbation theory for the field, and r²SCAN+rVV10 finite displacements for the vibrations, at 0 K", "program": "dft"}, "notes": ["In our tests on crystals that have gaps under 1.5 eV and no Pb or Bi, the electronic permittivity was up to 40% off.", "Our six compounds of Cu had electronic permittivities 15 to 38% too high.", "The indices and the reflectance, at normal incidence, hold well below the gap and above the vibrations, and the polarisability is by Clausius and Mossotti's relation.", "Tensors have x along a and y in the plane of a and b, and a Born tensor is that of the atom at its site's listed position, with a row for each direction of the field.", "The listed frequencies are harmonic, at Γ and transverse, with each degenerate set given once. Stability away from Γ wasn't calculated.", "The static permittivity is for a cell that keeps its shape, so it leaves out any part from a piezoelectric strain.", "The values leave out spin–orbit coupling.", "The remaining notes are on the crystal's structure and ground state.", "r²SCAN+rVV10 puts Cu's and Ag's filled d levels too high, so such a compound's gap is typically 0.6 to 1.1 eV too narrow, and can close."], "caution": "Some of these results are doubtful; see the notes after them.", "structure": {"cell": {"a": 5.846}, "sites": [["Cu", "3c", 0, 0.5, 0.5], ["V", "1b", 0.5, 0.5, 0.5], ["Te", "4e", 0.2467, 0.2467, 0.2467]], "relaxed_in": "r²SCAN+rVV10", "starting_structure": "a calculated one from the Materials Project"}, "values": {"static_permittivity": 11.4, "electronic_permittivity": 10.7, "ionic_permittivity": 0.77, "refractive_index": 3.27, "principal_refractive_indices": [3.266, 3.266, 3.266], "birefringence": 0.0, "reflectance_below_the_gap": 0.282, "electronic_polarisability_Å3_per_formula_unit": 36.4, "static_permittivity_tensor": [[11.4, 0, 0], [0, 11.4, 0], [0, 0, 11.4]], "electronic_permittivity_tensor": [[10.7, 0, 0], [0, 10.7, 0], [0, 0, 10.7]], "born_charges_e": [{"site": "Cu", "mean": 0.17, "tensor": [[0.32, 0, 0], [0, 0.1, 0], [0, 0, 0.1]]}, {"site": "V", "mean": 0.58}, {"site": "Te", "mean": -0.28, "tensor": [[-0.28, -0.76, -0.76], [-0.76, -0.28, -0.76], [-0.76, -0.76, -0.28]]}], "infrared_active_frequencies_cm-1": [98, 165, 191, 294], "permittivity_that_each_adds": [0.71, 0.01, 0.0, 0.06], "other_optical_frequencies_cm-1": [64, 147, 166, 188], "highest_polar_longitudinal_frequency_cm-1": 295}, "ground_state": {"method": "r²SCAN+rVV10", "program": "dft", "energy_above_hull_meV_per_atom": 0, "magnetic_order": "none"}, "notes_on_the_results": {"notes": ["The least direct gap is only 1.00 eV in r²SCAN, whose gaps are usually too narrow, so the electronic permittivity and the figures that follow from it may be too large. In our tests r²SCAN's ε∞ was 7% above measurement in GaAs, but 29% in Cu₂O, whose band edge has d states.", "Of the 0.77 that the ions add to the mean permittivity, 0.71 comes from the vibration at 98 cm⁻¹ (kinetic energy 73% Te and 22% Cu). The polar vibrations' mean frequency, weighted by what each adds and taken over inverse squares, is 101 cm⁻¹.", "The lowest optical vibration's kinetic energy is 62% Te and 38% Cu, and the highest one's 79% V and 17% Te."], "on_the_method": {"known_error": "In our tests against measurements, in r²SCAN, electronic permittivities over 5, in transition metals' compounds, were typically 16% too high (12 crystals), and static ones under 20 in those compounds were 13% off (10, mostly measured at room temperature)."}}, "run_times": {"this_property": ["r²SCAN+rVV10 finite-difference Γ-point phonons with their ground state (8 atoms, 108 k-points): 79 s on 4 vCPUs (Intel Xeon 6975P-C).", "r²SCAN DFPT permittivity and Born charges with their ground state (8 atoms, 108 k-points, further k-points of its own for the field's response): 46 s on 4 vCPUs (Intel Xeon 6975P-C).", "Together these used 8.3 vCPU-minutes."]}}